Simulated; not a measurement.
{"formula": "Sc4PtGa3", "space_group": "P4/mmm", "property": "orbital make-up of the electronic states", "method": {"name": "r²SCAN, with Löwdin's projections of the states", "program": "our DFT code", "known_error": "In our tests on 61 crystals, our DFT code and VASP agreed within 0.05 eV on a centre and 1 point on a share nine times in ten, but another choice of orbitals often changes a share by 10 to 60% of itself, and typically moves a centre by 0.1 eV, or by 0.3 for an early metal's d and 0.7 for a metal's p."}, "notes": ["Our DFT code projects the states on free atoms' orbitals, made orthogonal by Löwdin's method, and our own script averages over energy, so counts and shares are approximate.", "A shell's centre is the mean energy of the middle 80% of its filled states, over all its element's atoms, and its marks are the means around their 10% and 90% points. Its count includes its share of the bonds, so a formally empty shell has one too.", "Energies are from the Fermi level, and states are counted down to −12 eV, or −17 for Sc 3d, Ga 4s and Ga 4p. A shell may have gaps between its marks, so its centre is a mean and needn't be a level. Weight in a distant band can pull a mark far out, and the centre too.", "Densities of states are of both spins, and are converged to about 5%, except beside narrow peaks and in dips. Those at the Fermi level are averaged over about 0.1 eV, so beside a steep edge they take in its tail.", "The rest of the states lies in shells that aren't named, such as most elements' outer s, or in no orbital, as between the atoms. Most metals' empty p shells aren't projected on, so their neighbours' counts and shares take in part of that weight.", "The d shell of Sc is wide enough to take in part of the neighbours' states, so its weight in the filled states and at the Fermi level can be too high.", "These states are calculated without spin–orbit coupling, which would split Pt 5d."], "caution": "The crystal's structure or ground state is in some doubt; see the notes after the results.", "structure": {"cell": {"a": 3.349, "c": 13.139}, "sites": [["Sc", "2g", 0, 0, 0.1193], ["Sc", "2g", 0, 0, 0.3727], ["Pt", "1c", 0.5, 0.5, 0], ["Ga", "1d", 0.5, 0.5, 0.5], ["Ga", "2h", 0.5, 0.5, 0.2468]], "relaxed_in": "r²SCAN", "starting_structure": "a calculated one from the Alexandria database"}, "values": {"filled_shells": {"Sc 3d": {"electrons_per_atom": 1.9, "centre_eV": -2.31, "lower_mark_eV": -5.8, "upper_mark_eV": -0.4}, "Pt 5d": {"electrons_per_atom": 9.0, "centre_eV": -3.92, "lower_mark_eV": -4.9, "upper_mark_eV": -2.5}, "Ga 4s": {"electrons_per_atom": 1.2, "centre_eV": -6.79, "lower_mark_eV": -8.6, "upper_mark_eV": -3.4}, "Ga 4p": {"electrons_per_atom": 2.4, "centre_eV": -2.77, "lower_mark_eV": -6.3, "upper_mark_eV": -0.9}}, "states_at_the_fermi_level_per_eV_per_atom": 0.36, "mean_states_per_eV_per_atom_in_ranges_from_the_fermi_level": {"−1.5 to 0 eV": 0.45, "−0.3 to 0 eV": 0.38, "0 to 0.3 eV": 0.43, "0 to 1.5 eV": 1.08}, "shares_at_the_fermi_level_percent": {"Sc 3d": 62, "Ga 4p": 17, "Pt 5d": 7, "Ga 4s": 4, "the rest": 10}, "states_at_the_fermi_level_per_eV_per_atom_of_its_element": {"Sc 3d": 0.45, "Pt 5d": 0.21, "Ga 4s": 0.041, "Ga 4p": 0.16}}, "ground_state": {"method": "r²SCAN", "program": "our DFT code", "energy_above_hull_meV_per_atom": 47, "magnetic_order": "none"}, "notes_on_the_results": {"notes": ["Within 1.5 eV of the Fermi level the density of states, per eV and atom and averaged over about 0.1 eV, is highest (1.46) at +0.90 eV. Within 1.5 eV of the Fermi level it is lowest (0.34) at −0.05 eV.", "The remaining notes are on the crystal's structure and ground state.", "Another structure of this formula, one from OQMD in space group Pmm2, lies 26 meV per atom below the crystal."]}, "run_times": {"this_property": ["Our DFT code, r²SCAN single point with density of states (8 atoms, 363 k-points, 2,000-point k-mesh for the density of states): 17 s on 16 vCPUs (Intel Xeon)."]}}